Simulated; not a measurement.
{"formula": "Sr3ZnIn2", "space_group": "Cmmm", "property": "orbital make-up of the electronic states", "method": {"name": "r²SCAN, with Löwdin's projections of the states", "program": "our DFT code", "known_error": "In our tests on 61 crystals, our DFT code and VASP agreed within 0.05 eV on a centre and 1 point on a share nine times in ten, but another choice of orbitals often changes a share by 10 to 60% of itself, and typically moves a centre by 0.1 eV, or by 0.3 for an early metal's d and 0.7 for a metal's p."}, "notes": ["Our DFT code projects the states on free atoms' orbitals, made orthogonal by Löwdin's method, and our own script averages over energy, so counts and shares are approximate.", "A shell's centre is the mean energy of the middle 80% of its filled states, over all its element's atoms, and its marks are the means around their 10% and 90% points. Its count includes its share of the bonds, so a formally empty shell has one too.", "In our tests against measurement (in arXiv:1505.05245 and arXiv:2007.11150), r²SCAN put the d states of Zn and Cd 1.6 to 3.2 eV too high.", "Energies are from the Fermi level, and states are counted down to −17 eV. A shell may have gaps between its marks, so its centre is a mean and needn't be a level. Weight in a distant band can pull a mark far out, and the centre too.", "Densities of states are of both spins, and are converged to about 5%, except beside narrow peaks and in dips. Those at the Fermi level are averaged over about 0.1 eV, so beside a steep edge they take in its tail.", "The rest of the states lies in shells that aren't named, such as most elements' outer s, or in no orbital, as between the atoms. Most metals' empty p shells aren't projected on, so their neighbours' counts and shares take in part of that weight.", "The empty d shell of Sr is projected on for the shares, and not for the counts.", "The d shell of Sr is wide enough to take in part of the neighbours' states, so its weight at the Fermi level can be too high.", "These states are calculated without spin–orbit coupling, which would split In 5p."], "values": {"filled_shells": {"Zn 3d": {"electrons_per_atom": 10.0, "centre_eV": -7.2, "lower_mark_eV": -7.2, "upper_mark_eV": -7.2}, "In 5s": {"electrons_per_atom": 1.7, "centre_eV": -5.13, "lower_mark_eV": -6.2, "upper_mark_eV": -2.8}, "In 5p": {"electrons_per_atom": 2.8, "centre_eV": -1.19, "lower_mark_eV": -3.4, "upper_mark_eV": -0.3}}, "states_at_the_fermi_level_per_eV_per_atom": 0.58, "mean_states_per_eV_per_atom_in_ranges_from_the_fermi_level": {"−1.5 to 0 eV": 0.69, "−0.3 to 0 eV": 0.58, "0 to 0.3 eV": 0.57, "0 to 1.5 eV": 0.53}, "shares_at_the_fermi_level_percent": {"Sr 4d": 45, "In 5p": 37, "In 5s": 2, "the rest": 16}, "states_at_the_fermi_level_per_eV_per_atom_of_its_element": {"Sr 4d": 0.52, "Zn 3d": 0.004, "In 5s": 0.032, "In 5p": 0.63}}, "structure": {"cell": {"a": 5.682, "b": 17.04, "c": 3.986}, "sites": [["Sr", "2a", 0, 0, 0], ["Sr", "4i", 0, 0.3399, 0], ["Zn", "2c", 0.5, 0, 0.5], ["In", "4j", 0, 0.1721, 0.5]], "relaxed_in": "r²SCAN", "starting_structure": "a calculated one from the Alexandria database"}, "ground_state": {"method": "r²SCAN", "program": "our DFT code", "energy_above_hull_meV_per_atom": 38, "magnetic_order": "none"}, "notes_on_the_results": {"notes": ["Within 1.5 eV of the Fermi level the density of states, per eV and atom and averaged over about 0.1 eV, is highest (1.00) at −1.10 eV. It stays above half of that from −1.53 to +0.53 eV, which reaches beyond those 1.5 eV. Within 1.5 eV of the Fermi level it is lowest (0.44) at +0.70 eV."]}, "run_times": {"this_property": ["Our DFT code, r²SCAN single point with density of states, 2 runs (6 atoms, 441 k-points, 2,448-point k-mesh for the density of states): 22 to 23 s each on 16 vCPUs (AMD EPYC).", "Of these, the runs added for the analysis of the shells (methods run: r²SCAN) used 6.1 vCPU-minutes.", "Of these, the runs added for the analysis of the Fermi level (methods run: r²SCAN) used 5.9 vCPU-minutes.", "A calculation may also rest on runs that weren't added for it."]}}